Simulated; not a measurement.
{"formula": "Ba2LuInSe5", "space_group": "Cmc2_1", "property": "electric field gradients and quadrupole couplings", "method": {"name": "r²SCAN+rVV10", "program": "dft", "known_error": "In our tests on 74 crystals, 83 quadrupole couplings of various elements lay typically 10% from the measured ones, and within 25% four times in five, though small ones can be far off."}, "notes": ["The gradients are for atoms at rest. Vzz is the tensor's principal value of largest size. A coupling is the size of eQVzz/h, for the isotope's tabulated quadrupole moment Q (Stone, IAEA, INDC(NDS)-0833, 2021). A site's number counts its element's sites in the structure's order.", "Spin–orbit coupling is left out, which can move the gradients at and beside Lu and In. In our tests it moved some heavy elements' by next to nothing, and Bi's in Bi₂Se₃ by over half.", "The remaining notes are on the crystal's structure and ground state.", "The gap in r²SCAN+rVV10 is typically 20 to 30% too narrow, by our tests."], "caution": "Some of these results are doubtful; see the notes after them.", "structure": {"cell": {"a": 4.232, "b": 18.725, "c": 13.304}, "sites": [["Ba", "4a", 0, 0.1179, 0], ["Ba", "4a", 0, 0.1337, 0.3692], ["Lu", "4a", 0, 0.211, 0.664], ["In", "4a", 0, 0.4477, 0.2447], ["Se", "4a", 0, 0.052, 0.6304], ["Se", "4a", 0, 0.291, 0.0274], ["Se", "4a", 0, 0.3116, 0.31], ["Se", "4a", 0, 0.3547, 0.6816], ["Se", "4a", 0, 0.4949, 0.9159]], "relaxed_in": "r²SCAN+rVV10", "starting_structure": "a calculated one from the Open Quantum Materials Database"}, "values": {"sites": {"Ba1": {"Vzz_1e21_V_per_m2": -6.85, "asymmetry": 0.38, "isotope": "137Ba", "quadrupole_coupling_size_MHz": 39.1, "highest_NQR_line_MHz": 20.0}, "Ba2": {"Vzz_1e21_V_per_m2": 3.13, "asymmetry": 0.94, "isotope": "137Ba", "quadrupole_coupling_size_MHz": 17.9, "highest_NQR_line_MHz": 10.2}, "Lu": {"Vzz_1e21_V_per_m2": 5.01, "asymmetry": 0.22, "isotope": "175Lu", "quadrupole_coupling_size_MHz": 423, "highest_NQR_line_MHz": 90.1}, "In": {"Vzz_1e21_V_per_m2": 10.3, "asymmetry": 0.85, "Vzz_axis": "towards a neighbouring Se", "isotope": "115In", "quadrupole_coupling_size_MHz": 191, "highest_NQR_line_MHz": 30.0}, "Se1": {"Vzz_1e21_V_per_m2": -19.0, "asymmetry": 0.86}, "Se2": {"Vzz_1e21_V_per_m2": 4.67, "asymmetry": 0.78}, "Se3": {"Vzz_1e21_V_per_m2": 11.1, "asymmetry": 0.53}, "Se4": {"Vzz_1e21_V_per_m2": -3.07, "asymmetry": 0.77}, "Se5": {"Vzz_1e21_V_per_m2": 27.3, "asymmetry": 0.03}}}, "ground_state": {"method": "r²SCAN+rVV10", "program": "dft", "energy_above_hull_meV_per_atom": 0, "magnetic_order": "none"}, "notes_on_the_results": {"notes": ["By Löwdin's projections, In's p orbital along the axis of Vzz holds 0.51 electrons, and the two across it 0.56 each on average. These counts move charge from anions to cations, so they compare only between sites with like neighbours, and to about 0.03 electron. In our tests an imbalance of under 0.2 electron followed the gradient poorly.", "Where the asymmetry is near 1, Vzz's sign and axis say little."]}, "run_times": {"this_property": ["r²SCAN+rVV10 single point with electric field gradients (18 atoms, 80 k-points): 30 s on 16 vCPUs (AMD EPYC).", "r²SCAN+rVV10 single point (18 atoms, 80 k-points): 42 s on 16 vCPUs (AMD EPYC).", "Together these used 19 vCPU-minutes."]}}